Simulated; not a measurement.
{"formula": "Sr6AgGa", "space_group": "I4/mmm", "property": "Bader charges", "method": {"name": "r²SCAN, with Bader's analysis of the density", "program": "our DFT code", "known_error": "In our tests on over 100 crystals, our DFT code's and VASP's mean charges of an element differed by 0.01 e in the median, and by about 0.3 e at most, in perchlorates, where our DFT code's match a calculation with all the electrons."}, "notes": ["Sites are numbered by element in the order of the structure's list, and are given only where an element's atoms differ by 0.05 e or more.", "A Bader charge is not an oxidation state: in a salt it's usually smaller, and in an alloy it also counts how the atoms share the space.", "Our own script averages the atoms' charges, and gives any maximum of the density on a bond between two like atoms of a non-metal or metalloid to those atoms."], "caution": "Some of these results are doubtful; see the notes after them.", "structure": {"cell": {"a": 5.632, "c": 21.216}, "sites": [["Sr", "4e", 0, 0, 0.2522], ["Sr", "8g", 0, 0.5, 0.0875], ["Ag", "2a", 0, 0, 0], ["Ga", "2b", 0, 0, 0.5]], "relaxed_in": "r²SCAN", "starting_structure": "a calculated one from the Alexandria database"}, "values": {"mean_charges_e": null}, "ground_state": {"method": "r²SCAN", "program": "our DFT code", "energy_above_hull_meV_per_atom": 32, "magnetic_order": "antiferromagnetic"}, "notes_on_the_results": {"notes": ["A run for this analysis departs from the ground state's: a moment differs by 0.20 μB. So one of the two isn't converged, or they are in different states. For that reason its figures, which follow, don't count as the crystal's values.", "Bader charges, in e, as each element's mean: Sr +0.63, Ag −1.74 and Ga −2.05.", "Where an element's atoms differ, their charges by site are: Sr1 −0.28 and Sr2 +1.09.", "The atoms' regions have mean volumes, in Å³, of: Sr 39.4, Ag 48.0 and Ga 52.0.", "The remaining notes are on the crystal's structure and ground state.", "Only some starts reach its moments, and DFT often gives such a metal moments that the real one lacks, so this one's may not be real."]}, "run_times": {"this_property": ["Our DFT code, r²SCAN single point with Bader charges, 2 runs (16 atoms, 243 k-points, spin-polarised): 1.8 to 2.1 min each on 16 vCPUs (AMD EPYC)."]}}